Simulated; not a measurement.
{"step": "SiI2* → SiI* + I*", "face": "IrSi(011)", "about": "Part of a network of reactions for the thermal atomic layer deposition of IrSi on itself. The slab was cut from the crystal at rev-vdW-DF2's lattice (a = 5.556, b = 3.295, c = 6.265 Å), and is 7.4 Å thick, with its lowest 50% of atoms held and Si outermost. In rev-vdW-DF2 it had the lowest surface energy, by only 1 to 3%, of 38 endings of 9 low-index faces that aren't polar, each in its smallest cell, at chemical potentials midway between those of the film's equilibria with its two neighbouring solids. In rev-vdW-DF2's tests of this slab with Cl, CO and an adatom, a finer k-mesh than the energies' moved an energy of adsorption by up to 0.03 eV (1.6%), and more held layers by 0.07 eV (4.1%), where the percentages are of those energies' mean size.", "method": "Plane-wave PAW DFT in our DFT code. rev-vdW-DF2 made the structures and vibrations, from starts that learned potentials proposed, and r²SCAN+rVV10, optB88-vdW and RPBE are single points on those structures. optB88-vdW is close kin to rev-vdW-DF2, so their agreement shows little, and RPBE has no dispersion, so it binds large fragments too weakly. A star marks what is adsorbed. Each fragment is alone in its cell on a clean face, where a film that grows is crowded and rough. Energies are electronic, with no zero-point energy unless they say so. The slab is Ir48Si48, with its lowest 48 atoms held, in a cell of 1.57 nm² by 25 Å, with a dipole correction. Its k-mesh is 2×2 shifted for structures and 2×2 shifted for energies, which are extrapolated from a Gaussian smearing of 0.2 eV. Each energy had a search for lower electronic states. rev-vdW-DF2's also tested for a magnet, and the other methods have spin only where it found one. Wavenumbers are with the slab held still, so by the reduced mass the stretch of a bond to one of its atoms is too low, by up to about half where that atom is much the lighter. Reactants and products are each at their lowest found, and apart, from runs that aren't among those timed here. Free molecules and solids were relaxed in rev-vdW-DF2 too, in cells and meshes of their own, and each method has one cutoff for them and the slab. Atoms count as bonded within 1.22 times the sum of their covalent radii plus 0.1 Å, and hollows of different stacking aren't told apart.", "search": "The learned potential PET-MAD began 18 scans and 40 guesses with the bonds half made, and refined the lowest, which it also tried at 24 other places. Another learned potential climbed from 32 copies of the lowest tops. DFT tried 3 of the lowest paths, and a lower one may exist. Moves between sites and conformers are taken to be faster than the step. One calculator jumped between all these structures, which is the likely cause of any warning on its trajectory's energy.", "known_errors": ["Against 15 barriers of small molecules on Ru, Rh, Ir and NiAl, derived from measurements (three are those of functionals that match molecular beams, one of them RPBE), the mean absolute error was 0.41 eV (46% of the mean size) in rev-vdW-DF2, 0.50 (55%) in r²SCAN+rVV10, 0.35 (39%) in optB88-vdW and 0.16 (18%) in RPBE. On average rev-vdW-DF2 put the 7 from the gas 0.56 eV (77%) too low, the 5 splittings on the surface 0.29 eV (31%) too low and the 3 recombinations 0.28 eV (22%) too high. In rev-vdW-DF2, 29 differences between them of over 0.2 eV (0.87 on average) were 58% off, and 86% had the right sign. So rev-vdW-DF2 missed our pass mark (0.2 eV and 25%, with differences under 50% off and 85% right in sign). RPBE met it. Trends between faces are barely tested. No measured case had a halogen, a precursor or a large ligand, or was on Mo or a silicide.", "A random 162 steps were searched again on PET-MAD alone, about three times as hard and from another seed. In rev-vdW-DF2 its top was over 0.1 eV lower (about 14% of a typical barrier) in 24, and that much higher in 11. Only 10 of the lower ones were converged saddles that lead to the products, and those were at most 0.5 eV lower.", "As a test of the program alone, VASP made r²SCAN+rVV10 single points on the same structures for 1099 steps of smaller fragments without spin. Its barriers differed from our DFT code's by a mean 0.004 eV (0.6% of their mean size), and by at most 0.03."], "outcome": "The top is a saddle that was converged on DFT's forces, with a negative curvature along its mode. DFT relaxations from its two sides gave the structures before and after it. Those could stop at 0.05 eV/Å, so either may be a shelf and no true minimum.", "top_above_the_reactants_eV": {"rev-vdW-DF2": 0.25, "r²SCAN+rVV10": 0.28, "optB88-vdW": 0.3, "RPBE": 0.2, "range": "0.10 eV, 39% of their mean size (0.05 eV without RPBE)"}, "top_above_the_free_molecule_eV": {"rev-vdW-DF2": -3.1, "r²SCAN+rVV10": -3.57, "optB88-vdW": -2.97, "RPBE": -2.16, "range": "1.41 eV, 48% of their mean size (0.60 eV without RPBE)", "signs": "agree"}, "reaction_energy_eV": {"rev-vdW-DF2": 0.01, "r²SCAN+rVV10": 0.06, "optB88-vdW": -0.02, "RPBE": -0.01, "range": "0.08 eV, of values near zero (0.08 eV without RPBE)", "signs": "too near zero to tell"}, "rates": {"about": "By transition-state theory, at kT/h over the highest in free energy of the top and the two sides, with no tunnelling, diffusion or count of equivalent paths. Where two fragments meet, a constant is per site, and is to be multiplied by both coverages. The adsorbate's atoms vibrate harmonically on a rigid slab, with imaginary modes and those under 50 cm⁻¹ raised to that, which understates the entropy of what is loosely bound.", "°C": [200, 300, 400], "forward": {"rev-vdW-DF2_zero_point_change_to_the_top_eV": -0.02, "rev-vdW-DF2_prefactor_over_the_top_at_300_°C_per_s": "3.9e+12", "log10_rate_constant_per_s": {"rev-vdW-DF2": [10.1, 10.5, 10.9], "r²SCAN+rVV10": [9.8, 10.3, 10.6], "optB88-vdW": [9.5, 10.1, 10.5], "RPBE": [10.7, 11.0, 11.3], "range": [1.2, 0.9, 0.8], "range_without_RPBE": [0.6, 0.4, 0.4]}}, "backward": {"rev-vdW-DF2_zero_point_change_to_the_top_eV": 0.0, "rev-vdW-DF2_prefactor_over_the_top_at_300_°C_per_s": "2.0e+12", "log10_rate_constant_per_s": {"rev-vdW-DF2": [9.8, 10.2, 10.5], "r²SCAN+rVV10": [10.0, 10.4, 10.7], "optB88-vdW": [8.9, 9.5, 9.9], "RPBE": [10.1, 10.5, 10.7], "range": [1.2, 1.0, 0.8], "range_without_RPBE": [1.1, 0.9, 0.8]}}, "from_the_gas": {"about": "Of an ideal gas that is trapped at every collision, and then either leaves or takes this step, on 15 sites a nm².", "collisions_per_site_and_s_at_10_Pa": [4800.0, 4400.0, 4000.0], "log10_chance_per_collision": {"rev-vdW-DF2": [0.0, 0.0, 0.0], "r²SCAN+rVV10": [0.0, 0.0, 0.0], "optB88-vdW": [0.0, 0.0, 0.0], "RPBE": [0.0, 0.0, 0.0], "range": [0.0, 0.0, 0.0], "range_without_RPBE": [0.0, 0.0, 0.0]}}}, "in_rev-vdW-DF2": {"apart": {"SiI2*": "Si to 2 Ir; I to 1 Si", "I*": "I to 1 Si", "SiI*": "Si to 2 Ir; I to 1 Si"}, "along_the_path": {"before": {"eV_against_the_top_on_the_structures_mesh": -0.02, "parting_Si2–I3_Å": 2.74, "bonded": "I to 1 Si (×2); Si to 2 Ir and 1 Si"}, "top": {"eV_against_the_top_on_the_structures_mesh": 0.0, "parting_Si2–I3_Å": 3.04, "bonded": "Si to 2 Ir and 2 Si; I to 1 Si"}, "after": {"eV_against_the_top_on_the_structures_mesh": -0.33, "parting_Si2–I3_Å": 4.33, "bonded": "Si to 3 Ir and 2 Si; I to 1 Si"}}, "at_the_top": {"bonds_to_the_slab_Å": {"Si2–Ir(s)": [2.33, 2.37], "Si2–Si(s)": [2.8, 2.86], "I3–Si(s)": [2.61]}, "own_bonds_Å": {"I1–Si2": 2.55, "Si2–I3": 3.04}, "bader_charge_e": 0.34, "bader_charges_e": {"I1": -0.33, "Si2": 1.06, "I3": -0.39}, "work_function_eV": {"clean": 4.95, "with_it": 4.87}, "d_band_centre_of_the_bonded_atoms_when_clean_eV": -2.11, "largest_move_of_a_slab_atom_Å": 0.23, "wavenumbers_cm-1": "25i 25 36 40 67 110 139 251 418", "structure_Å": "I1 0.00 0.00 2.95; Si2 1.52 -0.79 1.06; I3 3.66 -2.07 2.78; Si(s) 0.77 -0.07 -1.61; Ir(s) 1.44 -2.31 -0.70; Ir(s) 2.99 0.24 -0.50; Si(s) 3.89 -2.00 0.18"}}, "notes": ["No barrier was sought between the gas and its adsorbed state."], "run_times": ["a search for a fragment's poses with the learned potential PET-MAD (99 atoms): 838 s on 16 vCPUs (Intel Xeon).", "a search for a step's saddles with the learned potential PET-MAD (99 atoms): 1,060 s on 16 vCPUs (Intel Xeon).", "rev-vdW-DF2 search for a saddle and its ends in our DFT code, with the learned potential PET-MAD choosing the steps, 2 runs (99 atoms): 369 to 828 s each on 16 vCPUs (AMD EPYC).", "rev-vdW-DF2 relaxation of a slab in our DFT code (96 atoms): 55 s on 16 vCPUs (AMD EPYC).", "rev-vdW-DF2 single point on a slab in our DFT code, with a search for lower electronic states, 3 runs (96 to 99 atoms): 29 to 266 s each on 16 vCPUs (AMD EPYC).", "r²SCAN+rVV10 single point on a slab in our DFT code, with a search for lower electronic states, 2 runs (96 to 99 atoms): 116 to 133 s each on 16 vCPUs (AMD EPYC).", "optB88-vdW single point on a slab in our DFT code, with a search for lower electronic states, 2 runs (96 to 99 atoms): 31 to 37 s each on 16 vCPUs (AMD EPYC).", "RPBE single point on a slab in our DFT code, with a search for lower electronic states, 2 runs (96 to 99 atoms): 21 to 57 s each on 16 vCPUs (AMD EPYC, Intel Xeon).", "searches for saddles and their ends with a learned potential, and not DFT (99 atoms): 24 s on one shared H100.", "rev-vdW-DF2 force constants of an adsorbate by finite differences in our DFT code (99 atoms): 325 s on 16 vCPUs (AMD EPYC)."]}